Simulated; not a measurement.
{"formula": "CsSmS2", "space_group": "P6_3/mmc", "property": "Bader charges", "method": {"name": "r²SCAN+rVV10, with Bader's analysis of the density", "program": "our DFT code", "known_error": "In our tests on ten compounds of lanthanides with 4f in the core, our DFT code's charge on the lanthanide was 0.03 to 0.08 e higher than VASP's, and no other element's differed by more."}, "notes": ["A Bader charge is not an oxidation state: in a salt it's usually smaller, and in an alloy it also counts how the atoms share the space.", "Our own script averages the atoms' charges, and gives any maximum of the density on a bond between two like atoms of a non-metal or metalloid to those atoms.", "The remaining notes are on the crystal's structure and ground state.", "Sm is calculated as trivalent, with its 4f electrons held in the core, so their moment and levels are left out. Its PAW file is pslibrary's, regenerated with an added f projector that was set by agreement with VASP.", "Sm's empty 4f level may really lie below the conduction band, and narrow the gap.", "The gap in r²SCAN+rVV10 is usually too narrow, unless a real 4f level lies inside it."], "structure": {"cell": {"a": 4.144, "c": 16.063}, "sites": [["Cs", "2c", "1/3", "2/3", 0.25], ["Sm", "2a", 0, 0, 0], ["S", "4f", "1/3", "2/3", 0.5934]], "relaxed_in": "r²SCAN+rVV10", "starting_structure": "a calculated one from the Open Quantum Materials Database"}, "values": {"mean_charges_e": {"Cs": 0.78, "Sm": 1.96, "S": -1.37}, "mean_basin_volumes_Å3": {"Cs": 35.8, "Sm": 18.1, "S": 32.8}}, "ground_state": {"method": "r²SCAN+rVV10", "program": "our DFT code", "energy_above_hull_meV_per_atom": 0, "magnetic_order_without_4f_moments": "none"}, "repeats": [{"of": "Bader's analysis", "report": ["The program critic2 divided VASP's r²SCAN+rVV10 density of our DFT code's structure among the atoms by Bader's method.", "Bader charges, in e, as each element's mean: Cs +0.78, Sm +1.90 and S −1.34.", "The f projector that our DFT code uses for Sm was set by agreement with VASP, so the two codes aren't wholly independent here."]}], "run_times": {"this_property": ["Our DFT code, r²SCAN+rVV10 single point with Bader charges (8 atoms, 243 k-points): 16 s on 4 vCPUs (AMD EPYC)."]}}